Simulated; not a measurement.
{"material": "A free film of wurtzite (P6₃mc) GaN with (0001) faces, 6 layers of cations thick, at its crystal's own lattice, bare", "series": ["A free film of a compound in the phase wurtzite (P6₃mc) with (0001) faces, 6 layers of cations thick, at its crystal's own lattice, bare. What changes is the compound.", "A free film of GaN, about 1.5 nm thick, at its crystal's own lattice, bare. What changes is the phase and its face.", "A free film of wurtzite (P6₃mc) GaN with (0001) faces, at its crystal's own lattice, bare. What changes is the thickness."], "method": "Plane-wave PAW DFT in VASP 6.6.1, with static nuclei and a 600 eV cutoff, on a neutral periodic film of Ga6N6 with 14 Å of vacuum and a dipole correction. It was cut from the crystal's r²SCAN+rVV10 structure (indexed on a cell of 3.185, 3.185 and 5.188 Å at 90.0°, 90.0° and 120.0°), with a face of 3.185 × 3.185 Å at 60.0°. Energies are on a 3×6 k-mesh that is shifted off Γ. There is no vibrational energy, substrate or electrode. The learned potential PET-MAD, with an electrostatic term of ours, relaxed 224 arrangements of a face on 1 cut between the layers of cations, with the inside held, and then 26 whole films. It also relaxed 1 start made from the forms that like films take at another thickness or strain, in a smaller cell or in a like compound. With steps from PET-MAD, r²SCAN+rVV10 relaxed 2 structures, and this is the lowest that keeps the phase. The others ended +0.28 eV from it. One that only DFT keeps may have little or no barrier against leaving its phase. No larger cell was searched, and no other phase unless this film or a like one fell into it. Every atom was free, with no symmetry. The other functionals' values are single points on that structure and on its crystal's. By our own marks, a film keeps its phase if at most a twentieth of its middle layers' bonds break, as few are new, and as vectors they lie within 0.28 Å of the crystal's on average. A bond that moves by over 1.2 Å counts as broken.", "known_errors": ["r²SCAN+rVV10's bare surface energies, as means over Wulff shapes, against 17 measured on oxides, nearly all by calorimetry on powders: 28% off on average (our mark is 25%), and 7 are too large in size; the changes between them are 79% off (mark 50%), and 37 of 49 go the right way. This missed our marks. The measurements disagree too: monoclinic ZrO2 has 3.45 J/m² by its heat of solution (Radha et al., 2009), and 1.93 by that of adsorbing water (Drazin and Castro, 2015).", "r²SCAN+rVV10's shifts of the outer atoms, against 18 from diffraction on TiO2, Al2O3, MgO and ZnO: 64% off on average (our mark is 40%), and 12 are too large in size; 16 of 18 have the right sign. This missed our marks.", "The crystals' ionisation energies in HSE06, one-shot or self-consistent, against 9 from photoemission on oxides and GaN: 7% off on average (our mark is 10%), and 3 are too large in size; the changes between them are 71% off (mark 50%), and 24 of 27 go the right way. This missed our marks.", "A search with twice the effort, from another seed, found a lower form, by over 0.02 J/m², in 0 of 40 bare films that keep their phase. The largest gain was 0.00 J/m², or 0% of their mean surface energy.", "The records give the forms so found, but a film with no such start may have missed as much.", "In PBEsol, Quantum ESPRESSO's energies for each area differ from VASP's by 1.1% on average, in 82 of our bare films.", "On average over the 22 of our bare GaN films that had both, one-shot HSE06 differs from self-consistent HSE06 by 0.2% in the energy for each area, +0.15 eV (+2.4%) in the ionisation energy and -0.00 eV (-0.1%) in the gap."], "doubts": ["Some of these results are doubtful; see the notes after them."], "thickness_at_the_crystal's_density_nm": 1.56, "r²SCAN+rVV10_phase": "Of the 12 bonds that its middle has as cut, it has broken 0, and it has made 0 new. As vectors they lie 0.07 Å from the crystal's. The coordination there is 4.0. So it keeps its phase.", "energies": {"about": "The film's energy over that of its crystal, for the area of its two faces, so it's their mean.", "excess_energy_J_per_m2": {"r²SCAN+rVV10": 3.506, "r²SCAN": 3.296, "PBEsol": 3.084, "LDA": 3.223, "spread_as_percent_of_the_main_value": 12}, "the_compound's_usual_phase": "wurtzite (P6₃mc)", "the_film's_energy_over_that_phase's_crystal_meV_per_cation": {"r²SCAN+rVV10": 640.7, "r²SCAN": 602.4, "PBEsol": 563.6, "LDA": 588.9}}, "r²SCAN+rVV10_stress": {"about": "The film's stress beyond its crystal's, as the mean of its two faces. It's positive where a face would shrink, and x is along the cell's first axis.", "excess_stress_N_per_m": {"xx": -2.85, "yy": -2.79, "xy": 0.05}}, "r²SCAN+rVV10_polarisation": {"the_crystal's_bound_charge_by_formal_charges": "0.74 e on each face of the cell (135 μC/cm²), positive on the top", "cations'_mean_shift_against_the_anions_along_x_y_and_the_normal_A": {"in_the_crystal": [0.0, 0.0, 0.64], "in_the_film's_middle": [0.0, 0.0, 0.567]}, "about_that_shift": "The film's is the crystal's, plus the mean change in each middle cation's offset from the centre of the 5 anions that are its nearest in the unstrained crystal.", "that_shift_in_the_middle_along_the_crystal's_as_percent_of_it": 89}, "levels_eV": {"the_top's_vacuum_over_the_bottom's": {"r²SCAN+rVV10": -2.36, "r²SCAN": -2.26, "PBEsol": -2.33, "LDA": -2.37}, "a_triplet's_energy_over_this_state_in_r²SCAN+rVV10": "about 0.9. "}, "r²SCAN+rVV10_structure": {"about": "Coordinations are Hoppe's effective ones, with their weighted bond lengths. An anion's charge is Bader's, with its hydrogens'. A face's anions are those down to 1.2 Å under its outer layer of cations.", "space_group_within_0.05_A": "P3m1", "its_cut_leaves_two_like_faces": false, "the_crystal": {"coordination": 4.0, "bond_A": 1.949, "bader_charge_e": 1.62, "anions": ["2 N on 4 cations at 1.95 Å, -1.62 e"]}, "layers_of_cations_from_the_top": {"coordination": [3.0, 3.9, 4.0, 4.0, 3.9, 3.7], "bond_A": [1.933, 1.946, 1.942, 1.942, 1.933, 1.895], "bader_charge_e": [1.27, 1.61, 1.62, 1.63, 1.64, 1.66]}, "spacings_between_them_A": [2.627, 2.582, 2.581, 2.586, 2.607], "their_changes_from_the_crystal's_percent": [1.3, -0.5, -0.5, -0.3, 0.5], "each_face's_anions_and_any_foreign_ones_inside": {"top": ["1 N on 4 cations at 1.96 Å, -1.59 e"], "bottom": ["1 N on 3 cations at 1.87 Å, -1.40 e"]}, "cell_A": [[3.185, 0.0, 0.0], [1.592, 2.758, 0.0], [0.0, 0.0, 27.3]], "fractional_positions": {"Ga": "0.6691 0.6650 0.7439; 0.3351 0.3320 0.6477; 0.6689 0.6652 0.5531; 0.3356 0.3317 0.4586; 0.6692 0.6651 0.3638; 0.3338 0.3328 0.2683", "N": "0.3352 0.3319 0.7220; 0.6685 0.6653 0.6267; 0.3356 0.3318 0.5322; 0.6690 0.6651 0.4377; 0.3359 0.3317 0.3444; 0.6672 0.6661 0.2561"}}, "notes_on_the_results": {"doubts": ["The gap of the film is closed in r²SCAN+rVV10, so electrons may have moved between its faces or into empty states. Its k-mesh is then too coarse, so its energies and the vacuum's step are unsure, and no band edge is given.", "By formal charges, the crystal's polarisation and any moved ions leave over 11 μC/cm² on each face. So its energy and stress include those of the field and the changed polarisation throughout it, and aren't its faces' own."]}, "run_times": ["a crystal's r²SCAN+rVV10 relaxation in VASP, with steps from PET-MAD (4 atoms): 391 s on 8 vCPUs (AMD EPYC).", "a search of the faces with the learned potential PET-MAD, 2 runs (12 atoms): 56 to 72 s each on 16 vCPUs (Intel Xeon).", "a film's r²SCAN+rVV10 relaxation in VASP, with steps from PET-MAD, 3 runs (12 atoms): 466 to 2,249 s each on 8 vCPUs (AMD EPYC, Intel Xeon).", "relaxations with the learned potential PET-MAD (12 atoms): 34 s on 8 vCPUs (AMD EPYC).", "a film's single points in VASP, in r²SCAN+rVV10, r²SCAN, PBEsol and the LDA, with Bader's charges by critic2 (12 atoms): 1,601 s on 8 vCPUs (AMD EPYC).", "a film's r²SCAN+rVV10 single point in VASP, as a triplet (12 atoms): 935 s on 8 vCPUs (AMD EPYC).", "a crystal's single points in VASP, in r²SCAN+rVV10, r²SCAN, PBEsol and the LDA, with Bader's charges by critic2, 2 runs (4 atoms): 160 to 286 s each on 8 vCPUs (AMD EPYC).", "a crystal's one-shot HSE06 single point in VASP, after one in r²SCAN+rVV10, 2 runs (4 atoms): 238 to 320 s each on 8 vCPUs (AMD EPYC)."]}